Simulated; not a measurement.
{"formula": "Ca3Cr2Si3O12", "space_group": "Ia-3d", "property": "the elastic constants, and the bulk, shear and Young's moduli", "method": {"name": "small strains, starting from the crystal as relaxed in BEEF-vdW", "program": "VASP 6.6.1", "run_in": "BEEF-vdW", "as_run": ["VASP strained the relaxed crystal, in BEEF-vdW."], "in_general": "The cell is strained slightly along each independent direction, its atoms are relaxed, and the elastic constants are read from the stresses, in the ground state's own method and magnetic order. The moduli are Hill's means for a dense polycrystal at 0 K. They say how a perfect crystal gives at first, and nothing of when it yields or breaks. Our DFT code, VASP or ABINIT gives the forces and stresses, and our own scripts fit the constants to them. Outside our DFT code they also relax the atoms, and they correct VASP's stress for its cutoff."}, "notes": ["VASP strained the relaxed crystal, in BEEF-vdW."], "structure": {"cell": {"a": 12.145}, "sites": [["Ca", "24c", 0.125, 0, 0.25], ["Cr", "16a", 0, 0, 0], ["Si", "24d", 0.375, 0, 0.25], ["O", "96h", 0.0392, 0.0473, 0.6549]], "relaxed_in": "BEEF-vdW", "starting_structure": "a measured one from the Crystallography Open Database"}, "values": {"bulk_modulus_in_GPa": 139, "shear_modulus_in_GPa": 85, "Young's_modulus_in_GPa": 212}, "notes_on_the_results": {"notes": ["Elastic constants in GPa (atoms relaxed under strains of about 1%): C₁₁ = 270, C₁₂ = 73.1, C₄₄ = 77.2.", "A polycrystal, by Hill's mean: bulk modulus 139 GPa, shear modulus 85.1 GPa, Young's modulus 212 GPa, Poisson's ratio 0.25."]}, "run_times": {"this_calculation": ["The learned potential PET-OMat, finite-difference Hessian to precondition DFT's relaxation, 3 runs (80 atoms): 18 to 32 s each on 4 vCPUs (AMD EPYC), summing to 80 s.", "VASP, BEEF-vdW relaxation in a fixed cell for the elastic constants, 3 runs (80 atoms, 3×3×3 k-mesh, spin-polarised): from 26 min (2 steps) to 70 min (3 steps) on 32 vCPUs, summing to 2.6 h.", "Together these used 85 vCPU-hours."]}}